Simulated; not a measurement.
{"formula": "AgSbSe2F6", "space_group": "C2/c", "property": "Mössbauer parameters", "of": {"nucleus": "121Sb"}, "method": {"name": "r²SCAN", "program": "dft", "known_error": "In our tests its isomer shifts missed 16 measured ones by 0.5 mm/s on average, and its quadrupole couplings missed 83 measured ones of various elements, three of them Sb's, by 10% in the median."}, "notes": ["The parameters are for atoms at rest. Velocities are for the γ ray of 37.13 keV. The coupling is eQVzz, for the ground level's tabulated quadrupole moment Q of −543 mb (Stone, IAEA, INDC(NDS)-0833, 2021). A site's number counts its element's sites in the structure's order.", "The isomer shift is against InSb, from the density at the nucleus by a straight line that is fitted to the measured shifts of 16 sites. In our tests that line put InSb itself at +0.47 mm/s, and not at zero. How well it ranks similar crystals hasn't been tested.", "Spin–orbit coupling is left out, which can move the gradients at and beside Sb. In our tests it moved some heavy elements' by next to nothing, and Bi's in Bi₂Se₃ by over half.", "The remaining notes are on the crystal's structure and ground state.", "r²SCAN puts Cu's and Ag's filled d levels too high, so such a compound's gap is typically 1 to 2 eV too narrow, and can close."], "structure": {"cell": {"a": 21.846, "b": 10.665, "c": 10.721, "beta": 118.8}, "sites": [["Ag", "4e", 0, 0.026, 0.25], ["Ag", "8f", 0.1686, 0.4756, 0.6555], ["Sb", "4c", 0.25, 0.25, 0], ["Sb", "4d", 0.25, 0.25, 0.5], ["Sb", "4e", 0, 0.4749, 0.25], ["Se", "8f", 0.0461, 0.1727, 0.6067], ["Se", "8f", 0.0673, 0.1616, 0.0873], ["Se", "8f", 0.1045, 0.0285, 0.5332], ["F", "4e", 0, 0.2974, 0.25], ["F", "4e", 0, 0.6524, 0.25], ["F", "8f", 0.0519, 0.4764, 0.4518], ["F", "8f", 0.0846, 0.474, 0.2407], ["F", "8f", 0.1653, 0.2874, 0.5024], ["F", "8f", 0.1694, 0.1514, 0.8953], ["F", "8f", 0.1931, 0.3803, 0.0102], ["F", "8f", 0.2056, 0.1182, 0.3692], ["F", "8f", 0.2251, 0.3644, 0.3469], ["F", "8f", 0.2397, 0.3202, 0.8277]], "relaxed_in": "r²SCAN", "starting_structure": "a measured one from the Crystallography Open Database"}, "values": {"sites": {"Sb1": {"isomer_shift_mm_per_s": 9.74, "quadrupole_coupling_mm_per_s": 1.67, "Vzz_1e21_V_per_m2": -3.82, "asymmetry": 0.24, "Vzz_axis": "towards a neighbouring F"}, "Sb2": {"isomer_shift_mm_per_s": 9.75, "quadrupole_coupling_mm_per_s": 1.33, "Vzz_1e21_V_per_m2": -3.03, "asymmetry": 0.12, "Vzz_axis": "towards a neighbouring F"}, "Sb3": {"isomer_shift_mm_per_s": 9.75, "quadrupole_coupling_mm_per_s": 0.67, "Vzz_1e21_V_per_m2": -1.52, "asymmetry": 0.38, "Vzz_axis": "along b (towards a neighbouring F)"}}, "mean_isomer_shift_mm_per_s": 9.74}, "ground_state": {"method": "r²SCAN", "program": "dft", "energy_above_hull_meV_per_atom": 0, "magnetic_order": "none"}, "notes_on_the_results": {"notes": ["By Löwdin's projections, Sb1's valence shell holds 0.88 s and 1.45 p electrons, of which the p orbital along the axis of Vzz holds 0.48 electrons, and the two across it 0.48 each on average; Sb2's valence shell holds 0.88 s and 1.46 p electrons, of which the p orbital along the axis of Vzz holds 0.49 electrons, and the two across it 0.49 each on average; Sb3's valence shell holds 0.88 s and 1.45 p electrons, of which the p orbital along the axis of Vzz holds 0.48 electrons, and the two across it 0.48 each on average. These counts move charge from anions to cations, so they compare only between sites with like neighbours, and to about 0.03 electron. In our tests an imbalance of under 0.2 electron followed the gradient poorly. In a few test crystals an s electron was worth about −19 mm/s of shift, and a p electron +1."]}, "run_times": {"this_property": ["r²SCAN single point with electric field gradients (60 atoms, 36 k-points): 44 s on 16 vCPUs (AMD EPYC).", "r²SCAN single point (60 atoms, 36 k-points): 83 s on 16 vCPUs (AMD EPYC).", "Together these used 34 vCPU-minutes."]}}